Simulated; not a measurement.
{"formula": "Zr4GaAsN2", "space_group": "P-6m2", "property": "orbital make-up of the electronic states", "method": {"name": "r²SCAN, with Löwdin's projections of the states", "program": "our DFT code", "known_error": "In our tests on 61 crystals, our DFT code and VASP agreed within 0.05 eV on a centre and 1 point on a share nine times in ten, but another choice of orbitals often changes a share by 10 to 60% of itself, and typically moves a centre by 0.1 eV, or by 0.3 for an early metal's d and 0.7 for a metal's p."}, "notes": ["Our DFT code projects the states on free atoms' orbitals, made orthogonal by Löwdin's method, and our own script averages over energy, so counts and shares are approximate.", "A shell's centre is the mean energy of the middle 80% of its filled states, over all its element's atoms, and its marks are the means around their 10% and 90% points. Its count includes its share of the bonds, so a formally empty shell has one too.", "What a shell has below the lowest energy that is counted, as in the 2s bands of N, O and F, is left out, so its count can be short.", "Energies are from the Fermi level, and states are counted down to −12 eV, or −17 for Ga 4s and As 4s. A shell may have gaps between its marks, so its centre is a mean and needn't be a level. Weight in a distant band can pull a mark far out, and the centre too.", "Densities of states are of both spins, and are converged to about 5%, except beside narrow peaks and in dips. Those at the Fermi level are averaged over about 0.1 eV, so beside a steep edge they take in its tail.", "The rest of the states lies in shells that aren't named, such as most elements' outer s, or in no orbital, as between the atoms. Most metals' empty p shells aren't projected on, so their neighbours' counts and shares take in part of that weight."], "values": {"filled_shells": {"Zr 4d": {"electrons_per_atom": 2.8, "centre_eV": -3.08, "lower_mark_eV": -6.1, "upper_mark_eV": -0.6}, "Ga 4s": {"electrons_per_atom": 1.2, "centre_eV": -6.24, "lower_mark_eV": -8.2, "upper_mark_eV": -3.9}, "Ga 4p": {"electrons_per_atom": 2.2, "centre_eV": -2.32, "lower_mark_eV": -6.2, "upper_mark_eV": -1.1}, "As 4s": {"electrons_per_atom": 1.5, "centre_eV": -11.52, "lower_mark_eV": -12.5, "upper_mark_eV": -9.3}, "As 4p": {"electrons_per_atom": 3.7, "centre_eV": -3.43, "lower_mark_eV": -5.6, "upper_mark_eV": -1.1}, "N 2p": {"electrons_per_atom": 4.1, "centre_eV": -5.31, "lower_mark_eV": -6.2, "upper_mark_eV": -4.1}}, "states_at_the_fermi_level_per_eV_per_atom": 0.36, "mean_states_per_eV_per_atom_in_ranges_from_the_fermi_level": {"−1.5 to 0 eV": 0.39, "−0.3 to 0 eV": 0.26, "0 to 0.3 eV": 0.34, "0 to 1.5 eV": 0.45}, "shares_at_the_fermi_level_percent": {"Zr 4d": 75, "Ga 4p": 12, "N 2p": 4, "As 4p": 3, "Ga 4s": 1, "the rest": 4}, "states_at_the_fermi_level_per_eV_per_atom_of_its_element": {"Zr 4d": 0.53, "Ga 4s": 0.031, "Ga 4p": 0.34, "As 4s": 0.013, "As 4p": 0.08, "N 2p": 0.061}}, "structure": {"cell": {"a": 3.36, "c": 13.105}, "sites": [["Zr", "2g", 0, 0, 0.3554], ["Zr", "2h", "1/3", "2/3", 0.1672], ["Ga", "1a", 0, 0, 0], ["As", "1d", "1/3", "2/3", 0.5], ["N", "2i", "2/3", "1/3", 0.2594]], "relaxed_in": "r²SCAN", "starting_structure": "a calculated one from the Open Quantum Materials Database"}, "ground_state": {"method": "r²SCAN", "program": "our DFT code", "energy_above_hull_meV_per_atom": 112, "magnetic_order": "none"}, "notes_on_the_results": {"notes": ["Within 1.5 eV of the Fermi level the density of states, per eV and atom and averaged over about 0.1 eV, is highest (0.65) at +1.45 eV. Within 1.5 eV of the Fermi level it is lowest (0.22) at −0.25 eV."]}, "run_times": {"this_property": ["Our DFT code, r²SCAN single point with density of states (8 atoms, 432 k-points, 2,420-point k-mesh for the density of states): 53 s on 4 vCPUs (AMD EPYC)."]}}